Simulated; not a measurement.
{"formula": "ErHSe", "space_group": "P-6m2", "property": "Bader charges", "method": {"name": "r²SCAN, with Bader's analysis of the density", "program": "our DFT code", "known_error": "In our tests on ten compounds of lanthanides with 4f in the core, our DFT code's charge on the lanthanide was 0.03 to 0.08 e higher than VASP's, and no other element's differed by more."}, "notes": ["A Bader charge is not an oxidation state: in a salt it's usually smaller, and in an alloy it also counts how the atoms share the space.", "Our own script averages the atoms' charges, and gives any maximum of the density on a bond between two like atoms of a non-metal or metalloid to those atoms.", "The remaining notes are on the crystal's structure and ground state.", "Er is calculated as trivalent, with its 4f electrons held in the core, so their moment and levels are left out. Its PAW file is pslibrary's, regenerated with an added f projector that was set by agreement with VASP.", "The gap in r²SCAN is usually too narrow, but the 4f levels that are left out, above all Pr's and Tb's, can really lie inside a wide gap, and make the real one narrower still."], "caution": "The crystal's structure or ground state is in some doubt; see the notes after the results.", "values": {"mean_charges_e": {"Er": 1.85, "H": -0.62, "Se": -1.23}, "mean_basin_volumes_Å3": {"Er": 14.2, "H": 7.2, "Se": 26.5}}, "structure": {"cell": {"a": 3.784, "c": 3.869}, "sites": [["Er", "1a", 0, 0, 0], ["H", "1c", "1/3", "2/3", 0], ["Se", "1f", "2/3", "1/3", 0.5]], "relaxed_in": "r²SCAN", "starting_structure": "a calculated one from the Materials Project"}, "ground_state": {"method": "r²SCAN", "program": "our DFT code", "energy_above_hull_meV_per_atom": 0, "magnetic_order_without_4f_moments": "none"}, "notes_on_the_results": {"notes": ["The remaining notes are on the crystal's structure and ground state.", "Learned potentials relaxed some other structures of this formula and put them higher, and DFT didn't calculate them, so one may still be lower."]}, "run_times": {"this_property": ["Our DFT code, r²SCAN single point with Bader charges (3 atoms, 10×10×10 k-mesh): 6 s on 4 vCPUs (Intel Xeon)."]}}